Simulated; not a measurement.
{"formula": "Cs3AgO2", "space_group": "Pnnm", "property": "band gap under pressure", "method": {"name": "r²SCAN+rVV10, from cells of slightly less and more volume with the shape and atoms relaxed, at 0 K", "program": "dft", "known_error": "In our tests of r²SCAN on nine mostly stiff crystals without moments, the gap's dE/d ln V was on average 1.0 eV from the measured one and its dE/dP 7 meV per GPa, though a soft crystal's error per GPa can be many times that."}, "notes": ["The remaining notes are on the crystal's structure and ground state.", "r²SCAN+rVV10 puts Cu's and Ag's filled d levels too high, so such a compound's gap is typically 0.8 to 1.5 eV too narrow, and can close."], "caution": "Some of these results are doubtful; see the notes after them.", "values": {"gap_slope_with_pressure_meV_per_GPa": -31.7, "gap_slope_with_log_volume_eV": 0.77, "least_direct_gap_slope_with_log_volume_eV": 0.77, "hydrostatic_bulk_modulus_GPa": 24.2}, "structure": {"cell": {"a": 6.1, "b": 12.005, "c": 4.593}, "sites": [["Cs", "2a", 0, 0, 0], ["Cs", "4g", 0.3784, 0.2468, 0], ["Ag", "2c", 0, 0.5, 0], ["O", "4g", 0.234, 0.6187, 0]], "relaxed_in": "r²SCAN+rVV10", "starting_structure": "a calculated one from the Open Quantum Materials Database"}, "ground_state": {"method": "r²SCAN+rVV10", "program": "dft", "energy_above_hull_meV_per_atom": 23, "band_gap_eV": 1.93, "magnetic_order": "none"}, "notes_on_the_results": {"notes": ["With 2% less and more volume (steps of 0.02 in ln V), and the shape and atoms relaxed, the pressure changes by +0.51 and −0.46 GPa, which is a bulk modulus of 24.2 GPa. Each 1% of volume changes a by 0.62%, b by 0.11% and c by 0.27%.", "The r²SCAN+rVV10 gap changes by −15 meV when squeezed and by +16 meV when stretched, so dE/d ln V is 0.77 eV and dE/dP is −31.7 meV per GPa.", "The gap stays direct, so the least direct gap has nearly the same slope.", "A slope of under 1 eV in the volume is within the method's error, so even its sign is unsure.", "The remaining notes are on the crystal's structure and ground state.", "The crystal lies 23 meV per atom above another structure of this formula, one built by analogy with a form of Cs₃AuO₂, in space group P2_1/c."]}, "run_times": {"this_property": ["r²SCAN+rVV10 relaxation in a fixed cell, 8 runs (12 atoms, 126 k-points): from 7 s to 50 s (both of those: 3 steps) on 16 vCPUs, summing to 2.3 min.", "r²SCAN+rVV10 single point with band energies, 3 runs (12 atoms, bands at 40 k-points): from 4 s (36 k-points) to 10 s (24 k-points) on 16 vCPUs, summing to 18 s.", "Together these used 42 vCPU-minutes."]}}